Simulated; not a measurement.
{"formula": "HfPdGa2", "space_group": "Cmcm", "property": "orbital make-up of the electronic states", "method": {"name": "r²SCAN, with Löwdin's projections of the states", "program": "our DFT code", "known_error": "In our tests on 61 crystals, our DFT code and VASP agreed within 0.05 eV on a centre and 1 point on a share nine times in ten, but another choice of orbitals often changes a share by 10 to 60% of itself, and typically moves a centre by 0.1 eV, or by 0.3 for an early metal's d and 0.7 for a metal's p."}, "notes": ["Our DFT code projects the states on free atoms' orbitals, made orthogonal by Löwdin's method, and our own script averages over energy, so counts and shares are approximate.", "A shell's centre is the mean energy of the middle 80% of its filled states, over all its element's atoms, and its marks are the means around their 10% and 90% points. Its count includes its share of the bonds, so a formally empty shell has one too.", "Energies are from the Fermi level, and states are counted down to −12 eV, or −17 for Hf 5d, Ga 4s and Ga 4p. A shell may have gaps between its marks, so its centre is a mean and needn't be a level. Weight in a distant band can pull a mark far out, and the centre too.", "Densities of states are of both spins, and are converged to about 5%, except beside narrow peaks and in dips. Those at the Fermi level are averaged over about 0.1 eV, so beside a steep edge they take in its tail.", "The rest of the states lies in shells that aren't named, such as most elements' outer s, or in no orbital, as between the atoms. Most metals' empty p shells aren't projected on, so their neighbours' counts and shares take in part of that weight.", "These states are calculated without spin–orbit coupling, which would split Hf 5d."], "caution": "The crystal's structure or ground state is in some doubt; see the notes after the results.", "values": {"filled_shells": {"Hf 5d": {"electrons_per_atom": 3.0, "centre_eV": -2.73, "lower_mark_eV": -7.0, "upper_mark_eV": -0.6}, "Pd 4d": {"electrons_per_atom": 9.2, "centre_eV": -4.32, "lower_mark_eV": -5.8, "upper_mark_eV": -2.6}, "Ga 4s": {"electrons_per_atom": 1.0, "centre_eV": -7.65, "lower_mark_eV": -10.2, "upper_mark_eV": -2.9}, "Ga 4p": {"electrons_per_atom": 2.3, "centre_eV": -3.89, "lower_mark_eV": -8.2, "upper_mark_eV": -1.2}}, "states_at_the_fermi_level_per_eV_per_atom": 0.42, "mean_states_per_eV_per_atom_in_ranges_from_the_fermi_level": {"−1.5 to 0 eV": 0.37, "−0.3 to 0 eV": 0.27, "0 to 0.3 eV": 0.48, "0 to 1.5 eV": 0.47}, "shares_at_the_fermi_level_percent": {"Hf 5d": 52, "Ga 4p": 22, "Pd 4d": 17, "Ga 4s": 5, "the rest": 5}, "states_at_the_fermi_level_per_eV_per_atom_of_its_element": {"Hf 5d": 0.87, "Pd 4d": 0.28, "Ga 4s": 0.042, "Ga 4p": 0.19}}, "structure": {"cell": {"a": 4.204, "b": 9.9, "c": 6.321}, "sites": [["Hf", "4c", 0, 0.0772, 0.25], ["Pd", "4c", 0, 0.7927, 0.25], ["Ga", "8f", 0, 0.3766, 0.0483]], "relaxed_in": "r²SCAN", "starting_structure": "a calculated one from the Alexandria database"}, "ground_state": {"method": "r²SCAN", "program": "our DFT code", "energy_above_hull_meV_per_atom": 16, "magnetic_order": "none"}, "notes_on_the_results": {"notes": ["Within 1.5 eV of the Fermi level the density of states, per eV and atom and averaged over about 0.1 eV, is highest (0.67) at the lower end of that range. Within 1.5 eV of the Fermi level it is lowest (0.16) at −0.45 eV.", "The remaining notes are on the crystal's structure and ground state.", "The crystal lies 16 meV per atom above another structure of this formula, one from Alexandria in space group Pnma."]}, "run_times": {"this_property": ["Our DFT code, r²SCAN single point with density of states (8 atoms, 486 k-points, 3,179-point k-mesh for the density of states): 58 s on 16 vCPUs (Intel Xeon)."]}}